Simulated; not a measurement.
{"formula": "C14H9Cu2N5S2", "space_group": "P-1", "property": "orbital make-up of the electronic states", "method": {"name": "r²SCAN+rVV10, with Löwdin's projections of the states", "program": "our DFT code", "known_error": "In our tests on 61 crystals, our DFT code and VASP agreed within 0.05 eV on a centre and 1 point on a share nine times in ten, but another choice of orbitals often changes a share by 10 to 60% of itself, and typically moves a centre by 0.1 eV, or by 0.3 for an early metal's d and 0.7 for a metal's p."}, "notes": ["Our DFT code projects the states on free atoms' orbitals, made orthogonal by Löwdin's method, and our own script averages over energy, so counts and shares are approximate.", "A shell's centre is the mean energy of the middle 80% of its filled states, over all its element's atoms, and its marks are the means around their 10% and 90% points. Its count includes its share of the bonds, so a formally empty shell has one too.", "Energies are from the valence-band top, and states are counted down to −12 eV. A shell may have gaps between its marks, so its centre is a mean and needn't be a level. Weight in a distant band can pull a mark far out, and the centre too.", "The shares of the highest filled and the lowest empty state are means over any states that are degenerate with them. Those within 0.3 eV can differ, since a flatter band nearby can outweigh that state.", "The rest of the states lies in shells that aren't named, such as most elements' outer s, or in no orbital, as between the atoms. Most metals' empty p shells aren't projected on, so their neighbours' counts and shares take in part of that weight.", "The remaining notes are on the crystal's structure and ground state.", "r²SCAN+rVV10 puts Cu's and Ag's filled d levels too high, so such a compound's gap is typically 0.6 to 1.1 eV too narrow, and can close."], "caution": "Some of these results are doubtful; see the notes after them.", "values": {"filled_shells": {"Cu 3d": {"electrons_per_atom": 9.7, "centre_eV": -1.5, "lower_mark_eV": -3.8, "upper_mark_eV": -0.5}, "C 2p": {"electrons_per_atom": 2.5, "centre_eV": -6.11, "lower_mark_eV": -9.8, "upper_mark_eV": -2.5}, "N 2p": {"electrons_per_atom": 3.5, "centre_eV": -5.83, "lower_mark_eV": -9.5, "upper_mark_eV": -2.4}, "H 1s": {"electrons_per_atom": 0.6, "centre_eV": -7.26, "lower_mark_eV": -10.4, "upper_mark_eV": -4.7}, "S 3p": {"electrons_per_atom": 4.4, "centre_eV": -4.3, "lower_mark_eV": -8.1, "upper_mark_eV": -0.8}}, "shares_within_0.3_eV_of_the_valence_band_top_percent": {"Cu 3d": 58, "S 3p": 22, "N 2p": 11, "C 2p": 4, "the rest": 5}, "shares_within_0.3_eV_of_the_conduction_band_bottom_percent": {"C 2p": 63, "N 2p": 29, "Cu 3d": 3, "S 3p": 1, "the rest": 4}, "shares_of_the_highest_filled_state_percent": {"Cu 3d": 56, "S 3p": 23, "N 2p": 12, "C 2p": 4, "the rest": 4}, "shares_of_the_lowest_empty_state_percent": {"C 2p": 64, "N 2p": 29, "Cu 3d": 3, "the rest": 4}}, "structure": {"cell": {"a": 8.702, "b": 8.656, "c": 9.191, "alpha": 82.03, "beta": 89.35, "gamma": 84.2}, "sites": [["Cu", "2i", 0.0414, 0.3605, 0.2803], ["Cu", "2i", 0.3473, 0.3199, 0.6749], ["C", "2i", 0.049, 0.8413, 0.4529], ["C", "2i", 0.1239, 0.3639, 0.9603], ["C", "2i", 0.1498, 0.91, 0.3521], ["C", "2i", 0.1779, 0.8591, 0.9714], ["C", "2i", 0.2136, 0.9867, 0.8735], ["C", "2i", 0.2465, 0.7457, 0.615], ["C", "2i", 0.2902, 0.7357, 0.0222], ["C", "2i", 0.3073, 0.8935, 0.385], ["C", "2i", 0.3547, 0.8097, 0.5205], ["C", "2i", 0.3658, 0.9884, 0.8253], ["C", "2i", 0.3827, 0.4832, 0.3601], ["C", "2i", 0.4203, 0.962, 0.2851], ["C", "2i", 0.4427, 0.7361, 0.9764], ["C", "2i", 0.4777, 0.8644, 0.8772], ["N", "2i", 0.0946, 0.7596, 0.5831], ["N", "2i", 0.1227, 0.3378, 0.0894], ["N", "2i", 0.3883, 0.0988, 0.1934], ["N", "2i", 0.4324, 0.0954, 0.7247], ["N", "2i", 0.4884, 0.5479, 0.3132], ["H", "2i", 0.0739, 0.148, 0.5706], ["H", "2i", 0.0602, 0.8527, 0.009], ["H", "2i", 0.1055, 0.974, 0.249], ["H", "2i", 0.1278, 0.0822, 0.8338], ["H", "2i", 0.2567, 0.6384, 0.0992], ["H", "2i", 0.2809, 0.6802, 0.7206], ["H", "2i", 0.2863, 0.1683, 0.185], ["H", "2i", 0.4753, 0.796, 0.5521], ["H", "2i", 0.4704, 0.3584, -0.0165], ["S", "2i", 0.1174, 0.3969, 0.7805], ["S", "2i", 0.2406, 0.3903, 0.4371]], "relaxed_in": "r²SCAN+rVV10", "starting_structure": "a measured one from the Crystallography Open Database"}, "ground_state": {"method": "r²SCAN+rVV10", "program": "our DFT code", "energy_above_hull_meV_per_atom": 213, "magnetic_order": "none"}, "notes_on_the_results": {"notes": ["What a shell has below the lowest energy that is counted, as in the 2s bands of N, O and F, is left out, so its count can be short. That limit may run through a band here, so the marks and centres of H 1s may depend on it.", "The remaining notes are on the crystal's structure and ground state.", "Its volume ends 6% smaller than in the measured structure from which it began. The calculation leaves out thermal and zero-point expansion."]}, "run_times": {"this_property": ["Our DFT code, r²SCAN+rVV10 single point with density of states (64 atoms, 3×3×3 k-mesh, 294-point k-mesh for the density of states): 3.8 min on 16 vCPUs (Intel Xeon)."]}}